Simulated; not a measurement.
{"material": "amorphous C₉₄H₆ at 3.468 g/cm³", "family": "covalent amorphous films", "design": {"base": "C", "second": "H", "second_percent": 6, "third": null, "third_percent": 0, "fourth": null, "fourth_percent": 0, "packing": 103}, "nominal_atomic_percent": {"C": 94.0, "H": 6.0}, "method": "Learned potentials (NEPs) cooled 6 melts of about 102 atoms (starting temperature 4000 K) at 35 to 140 K/ps, at the design's density. Of several coolings of each, the amorphous one of lowest energy was annealed by the learned potential PET-MAD. The amorphous ones were 6 from NEP89. r²SCAN+rVV10 then relaxed each glass's atoms at 0 K. Springs hindered gas molecules from forming while it was hot, and where there is Si they also hinder any O from bonding to C or H. The density is an input. So fast a quench leaves far more dangling bonds than a real film has, and the composition may really crystallise or unmix. VASP then calculated the cells in r²SCAN+rVV10 at one k-point, without spin. A cell counts as relaxed if no force is over 0.15 eV/Å. A learned potential proposes how the ions follow a strain or a field, and directions in which it slides are pinned. That can leave one cell's modulus a fifth too high. The moduli are Voigt's averages, an upper bound. Neighbours are counted within 0.4 Å of the sum of their covalent radii but not across four-membered rings, and their means are over the atoms other than hydrogen. The mean bond length averages each kind of bond's median, and leaves out bonds to hydrogen. The formation energy is from the elements' crystals and molecules, whose runs had their own cutoff and k-meshes, with no correction. The electrons' responses are plain r²SCAN's. The spectrum is of independent electrons on a finer mesh, with the empty bands raised by HSE06's shift. The index is at 633 nm, from ε∞ in a finite field, with that spectrum's dispersion. A defect's absorption can pull a cell's index below √ε∞.", "check_against_measurements": {"summary": "Against measurements on deposited films, at their measured densities, this method's mean error, and its root-mean-square error in a change, were: Young's modulus 15% high and 31% (9 cases, and 4 with no value); index 31% high and 76% (10 cases, and 7 with no value); dielectric constant κ 4% low and 23% (13 cases, and 1 with no value). Over amorphous materials of all sorts, they were 1% high and 2% for 50 bond lengths, and 1% high and 13% for 53 coordination numbers. The index did no better than predicting no change. No formation energy or thermal conductivity was compared.", "properties": {"Young's modulus": {"bar": "missed, with an error in a change of 31%, against a bar of 22% and 143% for predicting no change", "least_change_taken_as_resolved": "37%"}, "dielectric constant κ": {"bar": "missed, with an error in a change of 23%, against a bar of 15% and 40% for predicting no change", "least_change_taken_as_resolved": "27%"}, "mean bond length": {"bar": "missed, with an error in a change of 2.7% among films, against a bar of 2% and 22% for predicting no change", "least_change_taken_as_resolved": "4%"}, "mean coordination number": {"bar": "missed, with an error in a change of 13% (15% among films), against a bar of 10% and 69% for predicting no change", "least_change_taken_as_resolved": "17%"}}, "failed": {"refractive index": "an error in a change of 76%, against a bar of 3.5% and 18% for predicting no change"}}, "density_g_per_cm3": {"mean": 3.468, "standard_error": 0.0, "cells": 6}, "youngs_modulus_gpa": {"mean": 975.291, "standard_error": 3.993, "cells": 6}, "mean_coordination": {"mean": 3.9, "standard_error": 0.007, "cells": 6}, "mean_bond_length_angstrom": {"mean": 1.508, "standard_error": 0.003, "cells": 6}, "formation_energy_ev_per_atom": {"mean": 0.596, "standard_error": 0.011, "cells": 6}, "pressure_gpa": {"mean": 36.528, "standard_error": 1.167, "cells": 6}, "reuss_lower_bound_on_youngs_modulus_gpa": 965.478, "neighbours": {"C": {"C": {"number": 3.837, "median_distance_angstrom": 1.508}, "H": {"number": 0.062, "median_distance_angstrom": 1.068}}, "H": {"C": {"number": 1.0, "median_distance_angstrom": 1.068}}}, "notes_on_the_results": {"remarks": ["Cell 1 gave no response to a field. Its ε∞ was very uneven or far too large, as a level in the gap can make it, and is left out.", "Cell 2 gave no response to a field. Its ε∞ was very uneven or far too large, as a level in the gap can make it, and is left out.", "Cell 3 gave no response to a field. Its gap in r²SCAN is under 0.25 eV, which is too narrow for a finite field.", "Cell 4 gave no response to a field. Its ε∞ was very uneven or far too large, as a level in the gap can make it, and is left out.", "HSE06's highest filled and lowest empty levels at Γ, which may be a defect's, lie 0.69, 0.50, 0.52, 0.92 eV apart in the cells. It puts the six levels on each side of the gap 0.90 eV further apart, on average, than r²SCAN does."]}, "run_times": ["melt and quenches on learned NEPs in LAMMPS, and an anneal on PET-MAD-S 1.6, 6 runs (102 to 103 atoms): 6,676 to 6,849 s each on 4 vCPUs (AMD EPYC).", "r²SCAN+rVV10 relaxation in VASP, 6 runs (102 to 103 atoms): 211 to 1,366 s each on 16 vCPUs (AMD EPYC).", "r²SCAN response to a field in VASP, 3 runs (102 to 103 atoms): 520 to 648 s each on 16 vCPUs (AMD EPYC).", "r²SCAN+rVV10 force constants in VASP, with no result: 326 s on 16 vCPUs (AMD EPYC).", "r²SCAN+rVV10 elastic constants in VASP, 6 runs (102 to 103 atoms): 492 to 1,819 s each on 16 vCPUs (AMD EPYC).", "HSE06 levels in VASP, 4 runs (102 to 103 atoms): 54 to 371 s each on 16 vCPUs (AMD EPYC, Intel Xeon).", "r²SCAN optical spectrum in VASP, 4 runs (102 to 103 atoms): 167 to 270 s each on 16 vCPUs (AMD EPYC, Intel Xeon).", "r²SCAN+rVV10 force constants in VASP, 2 runs (102 to 103 atoms): 389 to 464 s each on 16 vCPUs (AMD EPYC, Intel Xeon).", "r²SCAN response to a field in VASP, with no result: 39 s on 16 vCPUs (AMD EPYC)."]}